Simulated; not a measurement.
{"material": "amorphous SiO₂/largely crystalline HfO₂ with an oxide layer of 75% Ti and 25% Nb", "family": "dipole layers between amorphous silica and largely crystalline hafnia", "design": {"dopant": "Ti", "codopant": "Nb", "share": 25}, "added_cations_1e14_per_cm2": {"Nb": 1.81, "Ti": 5.44}, "method": "Learned potentials made this structure. NEP89 quenched the two films, and PET-MAD relaxed them, and then, with every mass set to 25 u, melted the middle of the stack at 5000 K, held it at 3200 K for 4.5 ps, cooled it to 1400 K in 9 ps and then to 100 K, and relaxed it. r²SCAN at 500 eV (PAW, Γ point, dipole correction) then relaxed it for up to 12 steps, towards 0.12 eV/Å. Atoms tagged 0 stayed where the potentials put them, and those tagged 2 moved as one body. The undoped stacks' and crystalline oxides' values were calculated beforehand in the DFT code, with the same PAW files. A threshold shift is the vacuum step of a blank, which is the same stack with a layer of HfO₂, less this stack's.", "check_against_measurements": "This method missed its check: for six elements, differences between mean shifts were 0.32 V off, where 0.25 was allowed and predicting no change gives 0.44. That supports a large change's direction, and not its size. The other quantities are unchecked. No measured shift was compared for Nb. Measured with Ti alone, in other stacks: about +0.25 V for 1 nm of its oxide (Maeng et al., Applied Physics Letters 96, 082905, 2010).", "limits": "There is no silicon channel, gate metal or fixed charge, and the layer was put at the interface by hand. The potentials have no explicit long-range electrostatics. PET-MAD's energies favour large dipoles more than r²SCAN's do, so it probably exaggerates differences between layers. The slab's free faces can set its gap. The melt's height is fixed by an assumed volume for each oxide, which the added thickness mostly repeats.", "note": "This is one small glass. Its step scatters from glass to glass by 0.6 to 1.2 V, depending on the layer, so only the mean of many is a prediction. A state's shares are as the DFT code divides it among the atoms, and another division would give other shares.", "zero_of_the_shifts": "The blank only adds HfO₂ to HfO₂, which should shift nothing, yet its vacuum step lies 0.26 ± 0.05 V from that of the stack with no layer, for an unknown cause. So the zero of these shifts is unsure by about that much, and those from the blank were mostly more negative than the measured ones. This layer's mean shift is negative from the blank and positive from the stack with no layer, so the calculation doesn't show which way it moves a threshold.", "threshold_shift_of_all_cells_V": {"mean": -0.107, "standard_error": 0.066, "cells": 125, "mean_from_the_stack_with_no_layer": 0.155}, "r2SCAN": {"vacuum_step_hafnia_less_silica_eV": -0.846, "slab_gap_eV": 2.861, "highest_filled_state_shares": {"Si": 0.0, "O": 0.95, "Hf": 0.05, "Ti": 0.0, "Nb": 0.0}, "lowest_empty_state_shares": {"Si": 0.01, "O": 0.21, "Hf": 0.01, "Ti": 0.74, "Nb": 0.04}, "threshold_shift_V": -0.755, "largest_force_left_eV_per_angstrom": 0.111, "dopants": {"Nb": {"effective_coordination_number": 4.18, "oxygen_bond_angstrom": 1.876, "share_of_its_oxygens_on_Si": 0.11, "share_of_its_oxygens_on_Hf": 0.44}, "Ti": {"effective_coordination_number": 4.06, "oxygen_bond_angstrom": 1.851, "share_of_its_oxygens_on_Si": 0.14, "share_of_its_oxygens_on_Hf": 0.64}}, "Si_O_Si_bridges": 43, "oxygens_on_one_Si": 10, "O_O_bonds": 0}, "structure_from_the_learned_potentials": {"cell_angstrom": [10.5, 10.5, 29.0], "elements": "Si Si Si Si O Si O O O O O O O O Si O Si O O O O Si Si O Si O Si Si O Si O Si O O Si O O Si Si O Si O O O Si O Si O O O O O O O O Si O O O Si O O O O O O Si O O O Si O O O O Hf Hf Hf O O Hf O Hf O Hf O O Hf O O Hf Hf O O Hf Hf O O Hf Hf O O O O Hf O O Hf O Hf O O Hf O O O O O O O Hf O O O O Hf Hf O O O O O Hf Hf O O O O O O O O Hf Hf Ti O O Ti O O O O Nb Ti Ti Nb O O O Ti O O O Ti O O O O O", "tags": "1011010101001010100110011001000000101001000111001101111100101101010111101222222221111221111221211111112211122121212122121112112122111222121222221111111111111111111111111", "positions_angstrom": [[5.297, 10.385, 11.793], [0.029, 0.477, 6.165], [5.731, 2.801, 11.862], [1.704, 2.818, 9.515], [0.359, 4.674, 5.526], [8.762, 2.636, 11.477], [9.82, 3.483, 7.548], [7.318, 2.827, 12.186], [0.684, 6.24, 7.736], [6.908, 10.126, 11.796], [0.181, 1.954, 5.514], [3.672, 9.9, 7.817], [0.062, 6.775, 10.144], [10.15, 7.222, 5.537], [4.56, 3.836, 9.452], [7.643, 7.976, 5.615], [10.494, 5.638, 9.028], [6.54, 6.491, 7.413], [8.519, 3.264, 5.245], [4.81, 10.255, 10.243], [1.094, 8.249, 11.861], [5.299, 6.483, 8.425], [2.772, 0.63, 7.216], [6.704, 5.902, 12.401], [8.361, 10.1, 11.162], [7.267, 3.893, 7.467], [9.726, 9.904, 8.686], [5.376, 5.464, 13.2], [4.418, 3.445, 7.916], [9.18, 8.419, 6.042], [9.658, 9.838, 5.366], [4.358, 3.107, 6.346], [4.987, 6.878, 5.334], [2.139, 1.494, 8.444], [9.884, 3.696, 14.261], [1.559, 10.446, 6.374], [4.618, 9.393, 12.832], [0.732, 6.16, 6.106], [6.57, 6.749, 5.825], [5.245, 7.997, 9.01], [3.713, 6.039, 5.997], [9.44, 8.628, 7.661], [3.912, 6.239, 7.601], [5.619, 2.932, 10.256], [4.175, 9.189, 9.206], [2.862, 8.516, 9.883], [8.556, 4.02, 8.422], [9.779, 0.637, 7.61], [5.079, 1.408, 12.315], [8.779, 4.815, 14.557], [2.232, 6.563, 5.604], [0.833, 4.252, 9.337], [5.202, 5.34, 9.57], [9.156, 1.0, 11.596], [8.63, 3.221, 9.928], [10.197, 7.504, 11.516], [7.074, 5.351, 5.174], [8.817, 5.601, 8.745], [0.816, 2.086, 10.634], [9.993, 3.36, 5.937], [9.824, 3.187, 12.648], [2.164, 2.209, 13.132], [3.708, 4.437, 5.649], [8.385, 10.139, 9.553], [3.584, 1.677, 6.257], [7.908, 10.246, 15.812], [7.146, 3.866, 5.843], [3.098, 3.48, 10.053], [0.495, 9.642, 9.636], [9.073, 8.702, 11.582], [1.68, 9.221, 10.691], [5.812, 2.971, 5.612], [9.876, 1.142, 17.8], [0.7, 6.615, 23.773], [7.703, 6.615, 23.766], [4.203, 10.496, 22.295], [5.952, 2.661, 23.396], [7.702, 10.498, 22.297], [5.952, 4.131, 22.003], [9.454, 6.66, 21.81], [9.451, 2.66, 23.402], [0.07, 2.813, 19.657], [2.878, 1.684, 19.772], [5.655, 4.269, 17.624], [5.851, 0.323, 19.245], [5.953, 6.659, 21.81], [9.453, 4.132, 22.012], [8.248, 1.511, 16.427], [2.495, 8.766, 18.275], [0.736, 5.435, 20.094], [7.802, 7.823, 19.168], [7.703, 5.246, 22.292], [7.698, 3.808, 23.823], [1.731, 2.034, 15.982], [0.703, 5.248, 22.298], [4.566, 8.304, 14.477], [7.759, 5.814, 19.755], [9.634, 8.511, 18.949], [9.476, 4.598, 19.526], [9.04, 1.419, 19.706], [4.647, 0.297, 17.574], [1.354, 7.377, 14.686], [2.449, 1.412, 21.813], [2.451, 9.384, 22.012], [0.687, 2.764, 17.629], [4.042, 0.087, 20.198], [0.366, 10.383, 13.568], [0.7, 10.498, 22.298], [5.954, 1.408, 21.812], [8.121, 6.424, 13.694], [2.448, 6.663, 21.815], [4.15, 2.216, 15.477], [4.202, 5.247, 22.294], [0.922, 4.244, 14.602], [4.204, 6.613, 23.768], [0.401, 9.556, 16.407], [9.451, 9.383, 22.007], [4.203, 3.806, 23.821], [4.071, 6.738, 18.59], [5.953, 9.381, 22.006], [5.949, 3.921, 19.588], [5.978, 5.115, 14.734], [6.781, 2.624, 15.633], [0.702, 1.366, 23.773], [7.728, 10.38, 20.184], [0.725, 9.641, 18.443], [2.452, 2.66, 23.398], [3.438, 4.571, 15.308], [7.701, 9.057, 23.823], [0.699, 9.058, 23.824], [0.529, 0.214, 20.142], [9.072, 8.05, 14.744], [2.573, 5.453, 19.196], [2.451, 7.911, 23.4], [4.203, 9.055, 23.822], [0.702, 3.808, 23.826], [5.961, 8.796, 18.903], [7.702, 1.366, 23.772], [4.909, 3.991, 12.633], [4.201, 1.364, 23.767], [2.452, 4.133, 22.009], [9.452, 1.412, 21.816], [5.952, 7.909, 23.396], [9.451, 7.91, 23.396], [2.315, 6.082, 15.679], [3.6, 7.26, 16.091], [5.537, 8.736, 16.287], [4.204, 8.26, 17.79], [9.77, 4.178, 17.649], [2.399, 3.466, 18.682], [4.283, 4.855, 20.201], [4.232, 6.567, 13.428], [0.266, 8.902, 14.73], [7.316, 8.534, 15.887], [3.322, 0.728, 16.428], [5.359, 3.74, 15.873], [7.92, 3.224, 20.001], [3.258, 9.881, 15.32], [4.851, 2.313, 19.473], [2.434, 3.063, 14.684], [9.63, 2.447, 15.28], [7.326, 1.459, 18.245], [2.06, 0.914, 18.114], [0.999, 1.177, 12.252], [2.161, 0.035, 11.484], [6.614, 7.789, 14.315], [9.707, 6.416, 12.553], [7.764, 7.446, 17.271], [1.772, 5.701, 17.32]]}, "structure_after_r2SCAN": {"cell_angstrom": [10.5, 10.5, 29.0], "elements": "Si Si Si Si O Si O O O O O O O O Si O Si O O O O Si Si O Si O Si Si O Si O Si O O Si O O Si Si O Si O O O Si O Si O O O O O O O O Si O O O Si O O O O O O Si O O O Si O O O O Hf Hf Hf O O Hf O Hf O Hf O O Hf O O Hf Hf O O Hf Hf O O Hf Hf O O O O Hf O O Hf O Hf O O Hf O O O O O O O Hf O O O O Hf Hf O O O O O Hf Hf O O O O O O O O Hf Hf Ti O O Ti O O O O Nb Ti Ti Nb O O O Ti O O O Ti O O O O O", "tags": "1011010101001010100110011001000000101001000111001101111100101101010111101222222221111221111221211111112211122121212122121112112122111222121222221111111111111111111111111", "positions_angstrom": [[5.264, 10.429, 11.751], [0.029, 0.477, 6.165], [5.712, 2.837, 11.85], [1.693, 2.822, 9.505], [0.359, 4.674, 5.526], [8.732, 2.663, 11.475], [9.82, 3.483, 7.548], [7.293, 2.885, 12.192], [0.684, 6.24, 7.736], [6.869, 10.15, 11.763], [0.181, 1.954, 5.514], [3.672, 9.9, 7.817], [0.064, 6.804, 10.122], [10.15, 7.222, 5.537], [4.549, 3.838, 9.449], [7.643, 7.976, 5.615], [10.491, 5.646, 9.028], [6.54, 6.491, 7.413], [8.519, 3.264, 5.245], [4.792, 10.302, 10.201], [1.041, 8.268, 11.866], [5.299, 6.483, 8.425], [2.772, 0.63, 7.216], [6.638, 5.981, 12.291], [8.325, 10.126, 11.141], [7.267, 3.893, 7.467], [9.726, 9.904, 8.686], [5.321, 5.537, 13.108], [4.418, 3.445, 7.916], [9.18, 8.419, 6.042], [9.658, 9.838, 5.366], [4.358, 3.107, 6.346], [4.987, 6.878, 5.334], [2.139, 1.494, 8.444], [9.876, 3.765, 14.232], [1.559, 10.446, 6.374], [4.548, 9.428, 12.749], [0.732, 6.16, 6.106], [6.57, 6.749, 5.825], [5.229, 7.997, 9.015], [3.713, 6.039, 5.997], [9.44, 8.628, 7.661], [3.912, 6.239, 7.601], [5.614, 2.936, 10.243], [4.162, 9.195, 9.208], [2.856, 8.532, 9.912], [8.556, 4.02, 8.422], [9.779, 0.637, 7.61], [5.062, 1.442, 12.302], [8.75, 4.865, 14.507], [2.232, 6.563, 5.604], [0.83, 4.266, 9.34], [5.191, 5.342, 9.569], [9.097, 1.032, 11.574], [8.609, 3.232, 9.924], [10.148, 7.519, 11.488], [7.074, 5.351, 5.174], [8.817, 5.601, 8.745], [0.772, 2.089, 10.594], [9.993, 3.36, 5.937], [9.802, 3.199, 12.641], [2.144, 2.277, 13.051], [3.708, 4.437, 5.649], [8.373, 10.145, 9.533], [3.584, 1.677, 6.257], [7.871, 10.326, 15.582], [7.146, 3.866, 5.843], [3.088, 3.477, 10.05], [0.487, 9.652, 9.641], [9.043, 8.736, 11.575], [1.664, 9.235, 10.708], [5.812, 2.971, 5.612], [9.79, 1.183, 17.671], [0.576, 6.701, 23.64], [7.579, 6.7, 23.633], [4.079, 10.582, 22.162], [5.828, 2.746, 23.263], [7.578, 10.584, 22.164], [5.828, 4.217, 21.87], [9.331, 6.745, 21.677], [9.328, 2.746, 23.27], [-0.053, 2.882, 19.505], [2.757, 1.776, 19.642], [5.605, 4.351, 17.513], [5.743, 0.411, 19.149], [5.83, 6.744, 21.677], [9.329, 4.217, 21.879], [8.164, 1.553, 16.306], [2.401, 8.864, 18.168], [0.611, 5.504, 19.968], [7.691, 7.93, 19.089], [7.579, 5.332, 22.16], [7.574, 3.894, 23.69], [1.711, 2.144, 15.869], [0.579, 5.334, 22.166], [4.492, 8.362, 14.396], [7.634, 5.892, 19.649], [9.528, 8.604, 18.831], [9.355, 4.66, 19.404], [8.942, 1.472, 19.573], [4.568, 0.411, 17.463], [1.303, 7.463, 14.573], [2.325, 1.497, 21.68], [2.327, 9.47, 21.879], [0.56, 2.837, 17.47], [3.917, 0.184, 20.069], [0.28, 10.454, 13.506], [0.576, 10.584, 22.166], [5.83, 1.494, 21.68], [8.032, 6.448, 13.639], [2.325, 6.748, 21.682], [4.124, 2.31, 15.374], [4.078, 5.332, 22.161], [0.909, 4.337, 14.526], [4.08, 6.699, 23.636], [0.309, 9.601, 16.296], [9.328, 9.468, 21.874], [4.079, 3.891, 23.688], [3.952, 6.819, 18.489], [5.829, 9.466, 21.873], [5.836, 4.017, 19.496], [5.977, 5.221, 14.633], [6.753, 2.717, 15.488], [0.578, 1.451, 23.641], [7.619, 10.426, 20.061], [0.625, 9.722, 18.33], [2.328, 2.746, 23.266], [3.427, 4.672, 15.221], [7.577, 9.142, 23.69], [0.575, 9.144, 23.691], [0.424, 0.309, 20.013], [8.994, 8.06, 14.663], [2.445, 5.526, 19.084], [2.327, 7.996, 23.267], [4.079, 9.141, 23.69], [0.579, 3.894, 23.693], [5.838, 8.885, 18.802], [7.579, 1.451, 23.64], [4.873, 4.033, 12.598], [4.078, 1.449, 23.635], [2.328, 4.218, 21.877], [9.328, 1.497, 21.683], [5.829, 7.994, 23.263], [9.327, 7.995, 23.263], [2.25, 6.155, 15.567], [3.535, 7.337, 16.001], [5.46, 8.866, 16.179], [4.103, 8.335, 17.694], [9.698, 4.295, 17.529], [2.276, 3.556, 18.548], [4.154, 4.938, 20.073], [4.162, 6.618, 13.343], [0.169, 8.945, 14.632], [7.226, 8.627, 15.778], [3.252, 0.818, 16.323], [5.336, 3.832, 15.768], [7.802, 3.266, 19.836], [3.183, 9.961, 15.226], [4.749, 2.409, 19.347], [2.44, 3.16, 14.587], [9.655, 2.554, 15.306], [7.244, 1.459, 18.092], [1.962, 0.998, 17.988], [0.973, 1.216, 12.227], [2.14, 0.056, 11.487], [6.527, 7.848, 14.229], [9.614, 6.419, 12.486], [7.641, 7.565, 17.192], [1.688, 5.814, 17.2]]}, "run_times": ["melt and quench of 2 cells with the learned potential PET-MAD, 64 runs (169 atoms): 2,472 to 5,498 s each on 4 vCPUs (AMD EPYC, Intel Xeon).", "r²SCAN relaxation, 127 runs (169 atoms): 113 to 826 s each on 16 vCPUs (AMD EPYC, Intel Xeon).", "HSE06 single point, 4 runs (169 atoms): 507 to 950 s each on 16 vCPUs (AMD EPYC, Intel Xeon)."]}